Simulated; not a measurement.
{"formula": "CoPdSe4", "space_group": "P2/m", "property": "optical response and colour of a metal", "method": {"name": "r²SCAN+rVV10", "program": "dft", "known_error": "In our tests on 21 metals, its reflectance near 633 nm missed the measured one by 4 percentage points in the median, but by 19 to 28 in copper, TiN and AuAl₂, and in an earlier test by 38 in VN."}, "notes": ["The spectrum is that of independent particles, without local fields or spin–orbit coupling. The free electrons' damping isn't calculated, but taken as 0.1 eV. The transitions between bands are smeared by 0.1 eV, and their lifetimes, which would smooth peaks and dips, are left out.", "A reflectance is a flat surface's at normal incidence, and the colour is that of its mirror reflection in daylight. They and ε are means over polarisations. The film is free-standing and has that mean ε, and the sunlight is AM1.5G. The sphere is far smaller than the wavelength, and a value for a range is a mean over photon energy.", "Local fields would change ε most for light polarised perpendicular to its layers.", "The lowest plasmon is taken as the first energy at which ε₁ rises through zero with an ε₂ under 2, or under 5 if that zero is sharp. The strongest peak of energy loss can lie far higher."], "structure": {"cell": {"a": 4.932, "b": 3.598, "c": 6.364, "beta": 93.55}, "sites": [["Co", "1a", 0, 0, 0], ["Pd", "1f", 0, 0.5, 0.5], ["Se", "2m", 0.2531, 0, 0.3264], ["Se", "2n", 0.2518, 0.5, 0.8643]], "relaxed_in": "r²SCAN+rVV10", "starting_structure": "a calculated one from the Alexandria database"}, "values": {"unscreened_plasma_energy_of_free_electrons_eV": 3.74, "least_unscreened_plasma_energy_over_polarisations_eV": 2.71, "polarisation_of_plasmon_and_onset": "in the direction in which the crystal conducts best", "lowest_plasmon_eV": 5.97, "interband_onset_eV": null, "reflectance_percent": {"450 nm": 56, "550 nm": 57, "633 nm": 56, "650 nm": 57}, "permittivity_at_633_nm": {"ε1": 1.2, "ε2": 24}, "interband_ε2": {"0.5 eV": 29, "0.75 eV": 34, "1 eV": 39, "1.25 eV": 27, "1.5 eV": 23, "2 eV": 24, "3 eV": 13, "5 eV": 4.7}, "colour_CIELAB": {"L*": 80, "a*": -1, "b*": 1, "C*": 1}, "sunlight_absorbed_by_an_opaque_piece_percent": 43, "daylight_through_a_10_nm_film_percent": 20, "width_of_hyperbolic_range_eV": 0.0, "absorption_of_a_small_sphere_in_water_um2_per_um3": {"400 to 700 nm": 14, "700 to 1350 nm": 4.5}, "mean_interband_ε2_from_800_to_2500_nm": 31}, "ground_state": {"method": "r²SCAN+rVV10", "program": "dft", "energy_above_hull_meV_per_atom": 16, "magnetic_order": "none"}, "notes_on_the_results": {"notes": ["The free electrons' plasma energy is 3.74 eV (4.7 at 30° from c, 3.6 along b and 2.7 at 26° from a). The plasmon is given for light polarised in the direction in which the crystal conducts best. That polarisation's ε₁ first rises through zero at 0.78 eV, but with an ε₂ of 57 that is too damped to count as a plasmon. The lowest zero that is sharp, or has little loss, is the plasmon at 5.97 eV.", "Up to 8 eV, the mean ε₂ of the transitions between bands has a local peak of 39 at 1.0 eV. For light polarised in the direction in which the crystal conducts best, the ε₂ of the transitions between bands is already over 1 at 0.3 eV, the lowest energy that is looked at, so no onset is given. A clear window, in which it stays under 1 just above the plasmon, is looked for only where the plasmon lies under 5 eV.", "At 633 nm, by axis, ε is −6.0 + 23i at 21° from c, 4.4 + 22i at 17° from a and 5.0 + 27i along b. Depending on the polarisation, the reflectance runs from 52 to 61%, a contrast of 9 points.", "The absorption of a small sphere of it in water has no strong, clear peak between 0.5 and 5 eV, but rises to 110 μm² per μm³ by 5 eV. The sphere's plasmon needs ε₁ near −3.5 and a small ε₂.", "From 0.89 eV to 2.78 eV, ε₁ is negative for one polarisation and positive for another, and that is the widest of several such stretches. But to count as hyperbolic it has to be larger in size than ε₂ in both, and no such range is 0.05 eV wide. Within that stretch it comes nearest at 1.17 eV, where ε is −17 + 43i at 15° from c and 8.7 + 22i at 11° from a."]}, "run_times": {"this_property": ["r²SCAN+rVV10 single point with independent-particle optics (6 atoms, 540 k-points, 270-point k-mesh for the optics, 94 bands, k·p interpolation between the k-points): 73 s on 4 vCPUs (AMD EPYC)."]}}